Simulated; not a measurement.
{"property": "core-level binding energies and their shifts (XPS)", "surface": "amorphous Al₂O₃ with 7.2 OH per nm²", "species": "HCOOH (formic acid), adsorbed whole. 1 of its O is bonded to 1 Al of the surface. It donates 1 hydrogen bond.", "structure_from": "r²SCAN+rVV10 in our DFT code relaxed it, after a search with a learned potential. It's the lowest structure found in which the adsorbate stays whole, but the search also met a lower product of a reaction. In that functional it lies at -1.29 eV from the clean slab and the free adsorbate.", "series": ["Core levels after adsorption of the carboxylic acids, RCOOH, on amorphous Al₂O₃ with 7.2 OH per nm², changing the group R", "Core levels after adsorption of HCOOH on hydroxylated amorphous oxides, changing the oxide"], "slab": "The slab was cut from a glass that the learned potential PET-MAD-S 1.6 quenched from the melt, and that r²SCAN+rVV10 relaxed to zero stress. Its lower part is held, and carries three split water molecules. That potential placed the water, and annealed the slab, and r²SCAN+rVV10 then chose among several forms. Here its cell has 36 Al, 63 O, 16 H and C in all, on 1.11 nm², which makes 0.90 of the added species per nm². This is one patch of 1.1 nm² of one glass, whose sites differ from each other and from other patches'. The clean face is metastable, as a rearranged form of a slab of 111 atoms lies about 1.0 eV lower in r²SCAN+rVV10.", "definition": "A binding energy is the energy that takes one electron out of that atom's core shell, with the other electrons relaxed and the nuclei held, as in the main line of an X-ray photoelectron spectrum (XPS). It counts from the clean face's vacuum level, with the substrate's own lines held where they are on the clean face, as spectra are aligned in practice. A measured spectrum counts from the sample's Fermi level, and so lies several eV lower, so it's the distances between the lines here, the substrate's included, that compare with one. A shift is this line less the other, so that a positive one is a higher binding energy. Its initial-state part is the change in the depth of the shell's Kohn–Sham level without a hole, and its final-state part is the rest, which is negative where the hole is better screened. Satellites, multiplets and vibrations are left out.", "method": "Plane-wave PAW DFT in VASP 6.6.1, in r²SCAN, HSE06 and PBEsol, all on that one structure, with a cutoff of 450 eV, real-space projectors, Gaussian smearing of 0.05 eV, the Γ point, and the Coulomb kernel cut off across the vacuum. The PAW files are Al_GW, O, H and C. Each energy is the difference of two self-consistent total energies, with and without the hole (ΔSCF). The hole is spherical and has no spin, and the rest of the core is frozen. The runs have no spin. The electron leaves the slab. Our own classical correction turns the thin slab, with a hole in every cell, into a thick solid with one hole. It treats the hole as a charge in a layered dielectric (after Komsa and Pasquarello, Phys. Rev. Lett. 110, 095505, 2013), whose permittivity is the slab's own answer to a field in r²SCAN. With a hole the bands' fillings are held, with few or no empty bands, so VASP's warnings of too few bands and of their order are expected. The energy is minimised until a step gains under 3 meV, or for at most 16 steps (twice, if those still gain over 30), in PBEsol from the ground state's orbitals, and then in each other functional from the last one's. That aims at the state which grows out of the ground state, though where the hole pulls an empty level down, electrons can drift into it. Charges are Bader's, from critic2, and count the hole's own. They're only a rough guide to a shift, since a hole makes its atom's basin swell, and the border between two atoms of one element moves easily. So a species' gain of Bader electrons overstates what the hole draws from the slab, most of all where its atom is bonded to the surface. A bond here is a distance within about 0.4 Å of the sum of two covalent radii.", "scale": "The calculation gives only differences, so each functional is made to match one measured line of each element, which no shift depends on: O 1s at 539.9 eV in H2O gas (as given by Ozaki et al., 2016); C 1s at 290.84 eV in CH4 gas (as given by Wang and Chong, 2025); Al 2p3/2 at 72.7 eV from the Fermi level in aluminium (as given by Preobrajenski et al., 2021), with HSE06 made to match r²SCAN on AlCl3 gas instead. ", "known_errors": "Our lab check was on OH, water and small molecules on oxides, half of them on TiO₂. r²SCAN missed 14 measured shifts between two lines of one element in one sample by 0.30 eV on average, or 11% of their mean size (HSE06 by 0.31 eV and PBEsol by 0.29 eV), and by 1.1 at most, and had the right sign in 14 of the 14 of 0.2 eV or more. It missed 4 distances between lines of unlike elements by 0.34 eV on average, or 0.16% (HSE06 by 0.26 eV and PBEsol by 0.53 eV), and by 0.5 at most. That met our own marks. The scale of Al is set in a metallic crystal, and carries over to other materials less well. On such scales r²SCAN's binding energies of gases were off from measurements by -0.1 to +0.1 eV for Sn, -1.2 to -0.3 eV for Ti, -1.1 to -0.3 eV for Cr, +0.3 to +0.4 eV for Fe and +0.2 to +0.9 eV for Co (at most 0.3%), and no other element was tested. A distance between such a line and another element's has that error too, and shifts between like compounds should be surer. On the molecules by which we chose the PAW files, r²SCAN's shifts differed on average from those of all-electron PySCF, whose whole core relaxes, by 0.03 eV for O (2%; 8 molecules; 0.05 eV in the final-state part alone), 0.05 eV for C (1%; 10 molecules; 0.03 eV in the final-state part alone) and 0.15 eV for Al (6%; 6 molecules; 0.09 eV in the final-state part alone). In tests on a few insulators and semiconductors, a line moved by 0.03 eV on average and 0.16 at most with the holes twice as far apart, at the same coverage (21 holes, in PBEsol); by 0.03 eV on average and 0.10 at most with a thicker slab (9 holes, in PBEsol); by 0.01 eV on average and 0.08 at most with a finer k-mesh (15 holes, in PBEsol); by 0.03 eV on average and 0.13 at most with a cutoff of 600 eV and exact projectors (9 holes, in r²SCAN). Between our thin slabs of one compound, the distance of the substrate's own lines from each other varies by up to about 0.4 eV (0.7 in SrTiO₃). No shift of a surface species from a free molecule was checked against measurements, and such a one also has the error of the face's vacuum level. The lines are for this coverage, and include the field of the species in the other cells. In three PBEsol tests outside metals, a quarter of the coverage moved a line by 0.14 to 0.37 eV, or 14 to 27% of the species' change to the vacuum level. A line also depends on its structure: bonds 0.02 Å shorter moved one molecule's Hf 4f by 0.22 eV.", "substrate": {"about": "Its own lines are of a hole on one atom near the clean slab's middle, which is only 5 Å under its outermost atoms, moved by their initial-state shifts to the mean of that element's atoms there.", "binding_energy_eV": {"Al 2p3/2": {"r²SCAN": 79.2, "HSE06": 79.16, "PBEsol": 78.93}, "O 1s": {"r²SCAN": 536.03, "HSE06": 535.99, "PBEsol": 536.04}}, "standard_deviation_of_those_atoms'_levels_in_r²SCAN_eV": {"Al": 0.38, "O": 0.44}, "electronic_permittivity_in_the_slab's_middle_in_r²SCAN": 2.8, "change_of_the_vacuum_level_from_the_clean_face's_in_r²SCAN_eV": -0.38}, "lines": [{"line": "O 1s", "atom": "O1", "which_is": "O in HCOOH, bonded to C, and to Al of the surface", "atoms_like_it_with_itself": 1, "bond_lengths_ang": {"C": [1.24], "surface Al": [1.97]}, "height_over_the_clean_face's_outermost_heavy_atom_ang": -0.1, "binding_energy_eV": {"r²SCAN": 538.88, "HSE06": 538.88, "PBEsol": 538.85}, "shifts": [{"from": "the substrate's own line", "eV": {"r²SCAN": 2.84, "HSE06": 2.89, "PBEsol": 2.81}, "initial-state_part_in_r²SCAN_eV": 2.05, "final-state_part_in_r²SCAN_eV": 0.79}, {"from": "free HCOOH's O bonded to C", "eV": {"r²SCAN": 0.0, "HSE06": 0.01, "PBEsol": -0.11}, "initial-state_part_in_r²SCAN_eV": 1.25, "final-state_part_in_r²SCAN_eV": -1.25}], "in_r²SCAN": {"bader_charge_without_and_with_the_hole_e": [-1.28, -0.73], "species'_gain_of_bader_electrons_with_the_hole": 0.12, "correction_for_the_hole's_images_already_included_eV": 3.01}}, {"line": "C 1s", "atom": "C2", "which_is": "C in HCOOH, bonded to H and 2 O", "atoms_like_it_with_itself": 1, "bond_lengths_ang": {"H": [1.09], "O": [1.24, 1.29]}, "height_over_the_clean_face's_outermost_heavy_atom_ang": 0.9, "rerun": "So r²SCAN and HSE06 were run again from r²SCAN's own ground state, which stops sooner, with less of that transfer, and those are the values here. Where a transfer is real, the first value may be the better one. PBEsol's correction for the images takes the new dipole too. At first r²SCAN gave 294.52 eV.", "doubt": "Its energy was slow to settle, probably as electrons drifted into a level that the hole pulls down. So every functional's value may include some or all of that transfer, and a measured line may be split, or lie higher. ", "binding_energy_eV": {"r²SCAN": 295.11, "HSE06": 295.37, "PBEsol": 294.77}, "shifts": [{"from": "free HCOOH's C bonded to H and 2 O", "eV": {"r²SCAN": -0.62, "HSE06": -0.55, "PBEsol": -0.82}, "initial-state_part_in_r²SCAN_eV": 1.09, "final-state_part_in_r²SCAN_eV": -1.71}], "in_r²SCAN": {"bader_charge_without_and_with_the_hole_e": [1.65, 0.53], "species'_gain_of_bader_electrons_with_the_hole": 0.42, "correction_for_the_hole's_images_already_included_eV": 2.91}}, {"line": "O 1s", "atom": "O3", "which_is": "O in HCOOH, bonded to H and C", "atoms_like_it_with_itself": 1, "bond_lengths_ang": {"H": [1.04], "C": [1.29]}, "hydrogen_bonds": ["donated to O, 1.51 Å from the H"], "height_over_the_clean_face's_outermost_heavy_atom_ang": 0.9, "rerun": "So r²SCAN and HSE06 were run again from r²SCAN's own ground state, which stops sooner, with less of that transfer, and those are the values here. Where a transfer is real, the first value may be the better one. PBEsol's correction for the images takes the new dipole too. At first r²SCAN gave 539.44 eV.", "doubt": "Its energy was slow to settle, probably as electrons drifted into a level that the hole pulls down. So every functional's value may include some or all of that transfer, and a measured line may be split, or lie higher. ", "binding_energy_eV": {"r²SCAN": 539.62, "HSE06": 539.67, "PBEsol": 539.52}, "shifts": [{"from": "the substrate's own line", "eV": {"r²SCAN": 3.59, "HSE06": 3.68, "PBEsol": 3.47}, "initial-state_part_in_r²SCAN_eV": 2.72, "final-state_part_in_r²SCAN_eV": 0.87}, {"from": "free HCOOH's O bonded to H and C", "eV": {"r²SCAN": -1.13, "HSE06": -1.08, "PBEsol": -1.25}, "initial-state_part_in_r²SCAN_eV": 0.31, "final-state_part_in_r²SCAN_eV": -1.44}], "in_r²SCAN": {"bader_charge_without_and_with_the_hole_e": [-1.23, -0.71], "species'_gain_of_bader_electrons_with_the_hole": 0.16, "correction_for_the_hole's_images_already_included_eV": 3.04}}, {"line": "Al 2p3/2", "atom": "Al4", "which_is": "surface Al bonded to 5 O, and to O of the species", "atoms_like_it_with_itself": 1, "bond_lengths_ang": {"O": [1.82, 1.86, 1.93, 1.95, 2.1], "species O": [1.97]}, "height_over_the_clean_face's_outermost_heavy_atom_ang": -1.9, "binding_energy_eV": {"r²SCAN": 80.11, "HSE06": 80.08, "PBEsol": 79.8}, "shifts": [{"from": "the substrate's own line", "eV": {"r²SCAN": 0.91, "HSE06": 0.92, "PBEsol": 0.87}, "initial-state_part_in_r²SCAN_eV": 0.75, "final-state_part_in_r²SCAN_eV": 0.16}], "in_r²SCAN": {"bader_charge_without_and_with_the_hole_e": [2.52, 2.97], "correction_for_the_hole's_images_already_included_eV": 2.72}}], "agreement_of_the_functionals": {"shifts_whose_sign_they_agree_on": 5, "shifts_whose_sign_they_disagree_on": 0, "other_shifts_within_0.1_eV_of_zero_in_one_or_more": 1, "their_mean_span": "0.15 eV, or 10% of the shifts' mean size"}, "clean_face's_top_atoms'_binding_energies_in_r²SCAN_eV": ["O bonded to H and 2 Al, 1.3 Å deep: 537.32", "O bonded to H and 2 Al, 2.4 Å deep: 537.54", "Al bonded to 5 O, 1.4 Å deep: 79.40", "Al bonded to 5 O, 3.2 Å deep: 79.84", "O bonded to H and Al, 0.0 Å deep: 536.31", "O bonded to H and Al, 0.5 Å deep: 537.19", "O bonded to H and 3 Al, 2.9 Å deep: 537.35", "Al bonded to 6 O, 2.8 Å deep: 79.67", "O bonded to 3 Al, 2.8 Å deep: 535.97", "O bonded to 3 Al, 2.8 Å deep: 536.76", "Al bonded to 4 O, 3.0 Å deep: 79.31", "O bonded to 2 Al, 2.5 Å deep: 535.84"], "structure": {"about": "In Å, with z along the outward normal. The atoms with lines are numbered, and the rest of the species and the slab's nearest atoms follow.", "cell_ang": [[10.363, 0.0, 0.0], [-0.074, 10.699, 0.0], [0.0, 0.0, 24.0]], "atoms": ["O1 0.00 0.00 0.00", "C2 0.78 -0.06 0.96", "O3 2.02 0.28 0.95", "Al4 0.51 0.18 -1.89", "H 2.20 0.70 0.02", "H 0.42 -0.43 1.93", "O 1.90 1.41 -1.28", "O 1.61 -1.27 -1.84", "O -1.03 -0.74 -2.35", "O -0.57 1.71 -2.37", "H 1.61 2.31 -0.95", "O 1.54 0.52 -3.70", "Al -1.92 0.70 -2.91", "Al 2.54 -1.07 -3.42", "Al 2.91 1.59 -2.84", "H 3.65 -2.30 0.31", "Al -1.03 -2.09 -3.48", "H 4.19 2.85 -1.18", "O 3.84 0.07 -2.71", "Al 0.00 3.04 -3.36", "O 0.63 -2.29 -4.03", "O 1.41 3.98 -0.46", "O 2.99 -2.96 0.10", "Al 2.12 -2.92 -1.38", "O 1.75 3.20 -3.28", "O 4.30 2.60 -2.11", "H 1.96 4.24 0.28"]}, "run_times": ["the ground state of a slab in VASP, in PBEsol and then r²SCAN and then HSE06, with its answer to a field (116 atoms): 702 s on 16 vCPUs (AMD EPYC).", "a core hole of a slab in VASP, in PBEsol and then r²SCAN and then HSE06, 4 runs (116 atoms): 368 to 812 s each on 16 vCPUs (AMD EPYC).", "a core hole of a slab in VASP, in r²SCAN and then HSE06, 2 runs (116 atoms): 628 to 1,193 s each on 16 vCPUs (AMD EPYC)."]}